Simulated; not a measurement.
{"step": "Si• + HF → Si–F + H", "site": "a dangling bond on Si, backed by two Ge and one O", "place": "0.4 Å into the Si₀.₇₅Ge₀.₂₅ from interface 4, the lower (001) face of Si₀.₇₅Ge₀.₂₅ under SiO₂", "stack": "HfO₂/SiO₂ on Si₀.₇₅Ge₀.₂₅(001)", "series": ["a molecule that passivates one dangling bond and frees an H atom (at H114, a dangling bond on Si, backed by two Ge and one O) in a stack of HfO₂/SiO₂ on Si₀.₇₅Ge₀.₂₅(001), by the molecule", "the step X• + HF → X–F + H (X is the site's own atom), at the dangling bonds in a stack of HfO₂/SiO₂ on Si₀.₇₅Ge₀.₂₅(001)", "X• + HF → X–F + H (X is the site's own atom), at the dangling bond that H114 leaves in a stack of HfO₂/SiO₂ on Si(001), and in stacks of the same bonding, by the channel's share of Ge"], "model": "The clean cell has 289 atoms and is 10.9 × 10.9 Å in the plane. It repeats 16 Å of Si₀.₇₅Ge₀.₂₅, 6 Å of amorphous SiO₂, 10 Å of amorphous HfO₂ and 6 Å of amorphous SiO₂, with no vacuum. The cell is a periodic stack of 16 Å of Si₀.₇₅Ge₀.₂₅(001), at Si's r²SCAN lattice in the plane, and 10 Å of amorphous HfO₂, of about 9.5 g/cm³, with 6 Å of amorphous SiO₂ between them on each side. The alloy is ordered, and its outermost plane on each face is all Si. The channel's two faces have 24 Si–O and 4 Si–H bonds, and 2 Si–Si between their own atoms. The film has just enough oxygen to close every shell. The learned potentials NEP89 and PET-MAD melted the film and cooled it over about 160 ps, with restraints that kept the faces' chosen bonds, the layers and a small dipole, and kept it from crystallising. It was chosen from several such quenches for a clean gap and a weak field in the channel, in r²SCAN, as HfO₂/SiO₂ on Si(001), whose elements were then changed. r²SCAN made and undid 12 defects in it, to let it settle, and relaxed its atoms and its period. A real interface has many local structures, and this is only one model.", "method": "Plane-wave PAW DFT in our DFT code, with waves that fade out about a cutoff of 510 eV and end at 561, the one k-point (¼, ¼, ¼) and 0.01 eV of Gaussian smearing. A model of springs sketched routes for this step, with its possible partners and the sides from which they meet. PET-MAD and another learned potential followed those, and proposed 7 routes. The meta-GGA r²SCAN took a single point at each one's top, and relaxed the ends of each, with all atoms free in a fixed lattice. It ran a climbing-image nudged elastic band of five inner images on 2 of them, and the one with about the lowest top is given, with a preference for the named bonds and for low ends. The screened hybrid HSE06 then relaxed that route's ends and band again. The values in the double range-separated hybrid HISS and the long-range corrected hybrid LC-ωPBE are single points on HSE06's structures. The values in r²SCAN+rVV10 and the GGA RPBE are single points on r²SCAN's structures. The periodic images of each stage's fitted dipole are removed by this study's own model of layered dielectrics. Every functional's start, top and end were solved with a search for lower electronic states. This is one step at one site of one model, and another mechanism can be lower. The energies have no vibrations, tunnelling or temperature.", "known_errors": "Against 10 measured activation energies of H₂'s reaction with dangling bonds and of the H's loss, with zero-point terms, HSE06 was 0.35 eV off on average (16% of their size). That missed our marks, but beat predicting no change between like cases. The others' mean misses were: HISS 0.36 eV (17%), r²SCAN 0.39 eV (18%). At the Si and Ge of a channel, its barriers counted from H₂ in the gas were on average 0.33 eV too low (21%), and its energies to free an H atom 0.48 eV too high (18%). Some of the measured barriers count from H₂ dissolved in the oxide, which could move that first error by 0.1 eV (6%) either way. Those are all in Si, SiGe, SiC or SiO₂, and no other material's, passivant's or step's energy was checked. In 162 cases drawn at random, a wider search from another seed found a top over 0.1 eV lower in r²SCAN for 11, by up to 1.05 eV (65% of its barrier). In 124 cases, VASP's r²SCAN barrier on the same structures differed by 0.01 eV on average (0.9%). A site alone was relaxed once from the clean stack's structure, with no search for lower forms. ", "notes": ["In HSE06 the molecule starts bonded to Hf266, 0.61 eV under the separated parts, so the barrier from the start includes freeing it from there.", "In HSE06 and r²SCAN the H that is given off ends bonded to Si1, and not as a free atom.", "In HSE06 and r²SCAN the program warned that an end may lie above its minimum, which would make the barrier from it too low.", "In HSE06 the path passes a well of at least 0.30 eV, so it is more than one step, and only one of its tops was climbed.", "In HSE06 the path dips at least 0.30 eV under its start on that side of the top, so the barrier from that dip is higher.", "In r²SCAN the path passes a well of at least 0.21 eV, so it is more than one step, and only one of its tops was climbed.", "In r²SCAN the path dips at least 0.21 eV under its start on that side of the top, so the barrier from that dip is higher."], "conventions": "The reaction energy is the end's less the start's. Each is this route's own local minimum, with the reactants or the products side by side, and their lowest form can lie well under it. Atoms keep their numbers in the clean stack, but for added ones and the site's own H, which follow those, and z runs across the layers. Each near atom is given in one periodic image, so a bond may cross the cell's edge. An IAO charge is an atom's charge in our DFT code's intrinsic atomic orbitals.", "bonds_in_HSE06": {"broken": ["Si1–Ge10", "Hf266–F290", "F290–H291"], "formed": ["Si1–H291", "Si4–F290"]}, "barrier_eV": {"HSE06": 1.5, "HISS": 1.63, "LC-ωPBE": 1.51, "r²SCAN": 1.48, "r²SCAN+rVV10": 1.52, "RPBE": 1.18}, "reverse_barrier_eV": {"HSE06": 2.65, "HISS": 2.87, "LC-ωPBE": 2.8, "r²SCAN": 2.67, "r²SCAN+rVV10": 2.66, "RPBE": 2.21}, "reaction_energy_eV": {"HSE06": -1.15, "HISS": -1.25, "LC-ωPBE": -1.29, "r²SCAN": -1.18, "r²SCAN+rVV10": -1.14, "RPBE": -1.03}, "eV over the neutral dangling bond alone and HF in the gas": {"start": {"HSE06": -0.61, "HISS": -0.66, "LC-ωPBE": -0.63, "r²SCAN": -0.83, "r²SCAN+rVV10": -1.0, "RPBE": -0.29}, "top": {"HSE06": 0.89, "HISS": 0.96, "LC-ωPBE": 0.89, "r²SCAN": 0.65, "r²SCAN+rVV10": 0.52, "RPBE": 0.88}, "end": {"HSE06": -1.76, "HISS": -1.91, "LC-ωPBE": -1.91, "r²SCAN": -2.01, "r²SCAN+rVV10": -2.14, "RPBE": -1.33}}, "eV over the neutral passivated site alone and a free H atom": {"start": {"HSE06": -0.32, "HISS": -0.25, "LC-ωPBE": -0.16, "r²SCAN": -0.47, "r²SCAN+rVV10": -0.58, "RPBE": -0.26}, "top": {"HSE06": 1.18, "HISS": 1.38, "LC-ωPBE": 1.36, "r²SCAN": 1.01, "r²SCAN+rVV10": 0.94, "RPBE": 0.91}, "end": {"HSE06": -1.47, "HISS": -1.5, "LC-ωPBE": -1.44, "r²SCAN": -1.65, "r²SCAN+rVV10": -1.72, "RPBE": -1.3}}, "reaction_energy_between_the_separated_parts_eV": {"HSE06": -0.28, "HISS": -0.41, "LC-ωPBE": -0.47, "r²SCAN": -0.36, "r²SCAN+rVV10": -0.42, "RPBE": -0.03}, "agreement_of_the_functionals": {"spread_of_the_barrier": "0.45 eV, or 30% of HSE06's barrier", "all_give_the_reaction_energy_one_sign": true}, "paths": {"HSE06": {"distance_along_it_angstrom": [0.0, 1.82, 4.35, 6.58, 8.46, 11.07, 13.44], "uncorrected_energy_eV": [0.0, -0.3, 0.38, 1.5, -0.9, -0.82, -1.15], "lengths_angstrom": {"Si1–Ge10": [2.41, 2.41, 2.42, 2.41, 2.42, 2.46, 3.0], "Si1–H291": [5.52, 6.66, 5.51, 4.38, 3.49, 2.93, 1.48], "Si4–F290": [4.4, 4.33, 3.08, 1.94, 1.6, 1.59, 1.59], "Hf266–F290": [2.3, 2.23, 3.11, 4.13, 4.0, 4.78, 4.84], "F290–H291": [0.97, 1.02, 0.93, 1.18, 2.37, 2.42, 3.3]}}, "r²SCAN": {"distance_along_it_angstrom": [0.0, 1.58, 3.99, 6.2, 7.71, 9.39, 11.4], "uncorrected_energy_eV": [0.0, -0.21, 0.42, 1.48, -0.69, -0.54, -1.18], "lengths_angstrom": {"Si1–Ge10": [2.42, 2.42, 2.42, 2.42, 2.47, 2.52, 2.95], "Si1–H291": [5.54, 6.46, 5.66, 4.2, 3.26, 2.48, 1.48], "Si4–F290": [4.41, 4.24, 3.17, 2.12, 1.63, 1.6, 1.6], "Hf266–F290": [2.29, 2.27, 2.94, 4.1, 4.47, 4.75, 4.85], "F290–H291": [0.98, 0.99, 0.93, 1.27, 2.27, 2.39, 3.28]}}}, "hydrogen's_vibrations_in_r²SCAN": {"moving_atoms_with_all_others_held": ["H291"], "harmonic_modes_per_cm": {"start": [835, 956, 2881], "top": ["1002i", 447, 1506], "end": [643, 860, 2141]}, "zero_point_energy_to_add_eV": {"barrier": {"H": -0.169, "D": -0.119}, "reverse_barrier": {"H": -0.105, "D": -0.074}, "reaction_energy": {"H": -0.064, "D": -0.045}}}, "rates": {"about": "Estimates as (kT/h) exp(−barrier/kT), with any zero-point term above, and with no entropy or tunnelling. They are for atoms that already lie as at that end, so the supply of a reactant isn't in them. A barrier under 0.15 eV has none, nor has a path with no top between its ends, or an end that is held or that lies over a dip. The isotope ratio is from the harmonic partition functions of the modes above. An error of 0.1 eV is a factor of 18 at 125 °C, and of 6 at 400 °C.", "reverse at 125 °C": {"log10_per_second": {"HSE06": -19.3, "HISS": -22.1, "LC-ωPBE": -21.2, "r²SCAN": -19.5, "r²SCAN+rVV10": -19.4, "RPBE": -13.7}, "spread_in_decades": 8.4, "rate_over_that_with_D_for_every_moving_H": 2.5}, "reverse at 400 °C": {"log10_per_second": {"HSE06": -5.9, "HISS": -7.6, "LC-ωPBE": -7.0, "r²SCAN": -6.1, "r²SCAN+rVV10": -6.0, "RPBE": -2.6}, "spread_in_decades": 5.0, "rate_over_that_with_D_for_every_moving_H": 1.8}}, "electrons_in_HSE06": {"gap of Si₀.₇₅Ge₀.₂₅, eV": 0.91, "start": {"iao_charges": {"F290": -0.43, "H291": 0.47, "Si4": 0.58}, "hirshfeld_spins": {"Si4": 0.58}, "localised orbitals over the valence edge of Si₀.₇₅Ge₀.₂₅": [{"eV": -0.47, "spin": "up", "filling": 1.0, "largest_shares": {"Si4": 0.37, "Ge10": 0.09, "Ge15": 0.07}}, {"eV": 1.24, "spin": "down", "filling": 0.0, "largest_shares": {"Si4": 0.35, "Ge10": 0.07, "Ge15": 0.06}}]}, "top": {"iao_charges": {"F290": -0.47, "H291": 0.24, "Si4": 0.83}, "hirshfeld_spins": {"Si4": 0.24, "F290": 0.23, "H291": 0.2, "Ge10": 0.06}, "localised orbitals over the valence edge of Si₀.₇₅Ge₀.₂₅": [{"eV": -0.41, "spin": "up", "filling": 1.0, "largest_shares": {"H291": 0.28, "F290": 0.14, "Si4": 0.12, "Ge10": 0.07}}]}, "end": {"iao_charges": {"F290": -0.54, "H291": -0.14, "Si4": 1.18}, "hirshfeld_spins": {"Ge10": 0.43, "Si1": 0.08}, "localised orbitals over the valence edge of Si₀.₇₅Ge₀.₂₅": [{"eV": 0.97, "spin": "down", "filling": 0.0, "largest_shares": {"Ge10": 0.33, "Si18": 0.05}}]}}, "ends_in_HSE06": {"start": [{"atom": "F290", "bonds_angstrom": {"H291": 0.966, "Hf266": 2.302}, "bond_angles_degrees": [115.9]}, {"atom": "H291", "bonds_angstrom": {"F290": 0.966}}, {"atom": "Si4", "bonds_angstrom": {"O110": 1.636, "Ge10": 2.369, "Ge15": 2.374}, "bond_angles_degrees": [102.1, 104.1, 111.6]}], "end": [{"atom": "F290", "bonds_angstrom": {"Si4": 1.594}}, {"atom": "H291", "bonds_angstrom": {"Si1": 1.48}}, {"atom": "Si4", "bonds_angstrom": {"F290": 1.594, "O110": 1.616, "Ge10": 2.346, "Ge15": 2.359}, "bond_angles_degrees": [105.9, 106.8, 107.1, 108.5, 113.1, 114.8]}]}, "near_atoms_in_HSE06_angstrom": {"start": {"H291": [-1.21, 0.69, -3.69], "F290": [-0.99, -0.19, -3.34], "Si4": [-1.11, -0.96, 0.98], "O115": [1.87, 1.68, -0.25], "O110": [-2.25, -2.06, 0.55], "O152": [-0.05, 2.45, -1.82], "Si185": [1.57, 2.13, -1.76], "Ge15": [0.4, -2.19, 2.34], "Ge10": [-2.38, 0.58, 2.26], "O199": [2.04, 0.97, -2.77], "O109": [-2.35, 3.28, 0.8], "Si228": [-1.13, 3.68, -1.92], "Si1": [-3.6, 2.27, 1.04], "O155": [-2.85, -2.37, -2.47], "Si8": [4.29, -1.1, 0.91], "O118": [4.57, -0.8, -0.68], "Si3": [-3.19, -3.31, 1.0], "O194": [-2.76, 3.41, -1.97], "O111": [-4.39, 2.16, -0.42], "O134": [1.3, -0.02, -5.04], "O192": [0.34, -2.4, -4.59], "Hf266": [-2.14, -1.95, -4.27], "Si19": [-3.68, -0.85, 3.68], "O267": [-2.0, 1.95, -4.39], "Si20": [-0.86, -3.57, 3.82], "Si243": [-4.3, 2.87, -1.87], "O187": [-3.22, -0.14, -4.69], "O232": [-4.36, 1.71, -3.01], "Si224": [-3.6, 1.39, -4.35], "Si181": [-1.43, 3.47, -4.79], "Ge9": [-5.13, 3.27, 2.47], "O219": [-1.81, -1.46, -6.36], "Hf126": [-2.69, 0.37, -6.82]}, "top, those over 0.1 Å from the start": {"H291": [0.0, 0.0, 0.0], "F290": [-0.61, -0.59, -0.82], "Hf266": [-2.2, -2.02, -4.35], "O187": [-3.05, -0.13, -4.63]}, "end, those over 0.1 Å from the start": {"H291": [-3.52, 0.76, 0.34], "F290": [-0.46, -0.37, -0.15], "Si4": [-1.09, -1.04, 1.15], "Ge15": [0.46, -2.32, 2.38], "Ge10": [-2.17, 0.45, 2.61], "O109": [-2.28, 2.99, 0.72], "Si1": [-3.71, 2.18, 0.71], "O194": [-2.78, 3.53, -2.09], "O111": [-4.65, 2.7, -0.55], "O134": [1.18, 0.03, -5.03], "O192": [0.22, -2.32, -4.57], "Hf266": [-2.23, -1.96, -4.35], "Si19": [-3.65, -0.97, 3.79], "O267": [-2.02, 2.08, -4.48], "Si20": [-0.85, -3.71, 3.81], "Si243": [-4.37, 3.11, -2.06], "O187": [-3.08, -0.08, -4.62], "O232": [-4.37, 1.82, -3.06], "Si181": [-1.45, 3.57, -4.82], "Ge9": [-5.04, 3.06, 2.44]}}, "other_routes_in_r²SCAN": ["Its top lies 1.07 eV under the given one's, and in it Si4–Ge15 also breaks and F290–H291 doesn't change as named.", "Its start relaxed to quite another structure.", "Its start relaxed to quite another structure."], "run_times": ["r²SCAN relaxation in our DFT code (289 atoms): 197 s on 16 vCPUs (AMD EPYC).", "r²SCAN single point with a search for lower states in our DFT code, 6 runs (288 to 290 atoms): 242 to 769 s each on 32 vCPUs (AMD EPYC, AMD EPYC 9755, Intel Xeon).", "sketches of the reaction's routes from a model of springs: 2 s on 2 vCPUs (AMD EPYC).", "searches for saddles and their ends with a learned potential, and not DFT (290 atoms): 83 s on one shared H100.", "r²SCAN single point in our DFT code, 7 runs (290 atoms): 85 to 226 s each on 32 vCPUs (AMD EPYC, Intel Xeon).", "r²SCAN relaxation of a reaction's end in our DFT code, 16 runs (288 to 290 atoms): 229 to 1,581 s each on 32 vCPUs (AMD EPYC, Intel Xeon).", "search of the reaction's routes with the learned potential PET-MAD (290 atoms): 854 s on 16 vCPUs (Intel Xeon).", "r²SCAN relaxation of a reaction's end in our DFT code (290 atoms): 23 s on one H100.", "r²SCAN elastic band in our DFT code, 2 runs (290 atoms): 236 to 280 s each on one H100.", "r²SCAN relaxation of a reaction's end in our DFT code (289 atoms): 339 s on 16 vCPUs (Intel Xeon).", "HSE06 relaxation in our DFT code (289 atoms): 642 s on 32 vCPUs (AMD EPYC).", "HSE06 single point with a search for lower states in our DFT code, 2 runs (288 to 289 atoms): 63 to 87 s each on one H200.", "HSE06 relaxation of a reaction's end in our DFT code, 2 runs (290 atoms): 904 to 1,793 s each on 32 vCPUs (AMD EPYC, Intel Xeon).", "HSE06 elastic band in our DFT code (290 atoms): 27,227 s on 60 vCPUs (AMD EPYC).", "HSE06 single point with a search for lower states in our DFT code, 4 runs (289 to 290 atoms): 72 to 96 s each on one H100.", "HSE06 relaxation of a reaction's end in our DFT code (288 atoms): 38 s on one H200.", "HSE06 relaxation of a reaction's end in our DFT code (289 atoms): 23 s on one H100.", "HISS single point with a search for lower states in our DFT code, 5 runs (289 to 290 atoms): 85 to 112 s each on one H100.", "HISS single point with a search for lower states in our DFT code (288 atoms): 79 s on one H200.", "RPBE single point with a search for lower states in our DFT code, 6 runs (288 to 290 atoms): 91 to 261 s each on 32 vCPUs (AMD EPYC, AMD EPYC 9755, Intel Xeon).", "r²SCAN+rVV10 single point with a search for lower states in our DFT code, 6 runs (288 to 290 atoms): 119 to 503 s each on 32 vCPUs (AMD EPYC, Intel Xeon).", "LC-ωPBE single point with a search for lower states in our DFT code, 4 runs (289 to 290 atoms): 151 to 206 s each on one H100.", "LC-ωPBE single point with a search for lower states in our DFT code, 2 runs (288 to 289 atoms): 144 to 160 s each on one H200.", "r²SCAN displacements of hydrogen in our DFT code, 3 runs (290 atoms): 372 to 1,135 s each on 32 vCPUs (AMD EPYC, AMD EPYC 9755, Intel Xeon)."]}